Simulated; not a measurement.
{"formula": "Ba5SrO6", "space_group": "C2/m", "property": "band gap's change with temperature", "method": {"name": "the non-adiabatic theory of Allen, Heine and Cardona, with r²SCAN's electrons and harmonic phonons from displaced atoms in a supercell, and a learned potential's thermal expansion", "program": "VASP 6.6.1, with our DFT code for the Born charges, the electronic permittivity and the expansion's effect on the gap; UPET 0.3.1 for the learned potentials; phonopy 4.13.0 to test the phonons; and our own scripts for the force constants, the longest polar waves, Fröhlich's estimate and the expansion", "known_error": "In our tests on tetrahedral group IV, III–V and II–VI semiconductors, 12 slopes near 300 K were typically 12% off measurement, mostly too gentle, and 15 zero-point shifts 40% off (most against the values in Miglio et al., arXiv:2011.12765), mostly too large in size, but other crystals may err far more: in LiH the method missed nearly all of the gap's measured fall from 0 to 300 K."}, "notes": ["Each shift, and each change of the cell, is from the static crystal, whose atoms are at rest. A band edge's shift is positive upward in energy. The edges' wave vectors are the ground state's, and a real or warm crystal may order its valleys otherwise. Excitons, spin–orbit coupling and the phonons' anharmonicity are left out.", "The thermal expansion is by the quasi-harmonic approximation to first order, in the learned potential PET-OMAD, on a structure that the potential relaxed and DFT didn't. Its strains are put on the cell that is given, and DFT gives their effect on the gap.", "Such potentials' expansions are typically 10 to 20% off measurement, and sometimes far more, and they often err on which axis expands more.", "The phonons were calculated in one supercell, of 96 atoms and with one wave vector for its electrons, and interpolated to a mesh of 12×12×12, with a correction for longer polar waves.", "A broadening of the levels by 20 meV leaves the polar phonons' part of the slope unsure by about 20%, and usually too steep.", "Fröhlich's binding, αħω, is what the field of the polar phonons alone would give a carrier at its band edge, and is only for comparison. Its mass is the square of the mean of √m over directions and over the edge's bands, a polar phonon's energy from the edge.", "A band edge's k is in the reciprocal vectors of the cell that is given.", "The gap at 300 K is the ground state's gap plus the shift, so it has that gap's error.", "The remaining notes are on the crystal's structure and ground state.", "The gap in r²SCAN is typically 20 to 30% too narrow, by our tests."], "caution": "Some of these results are doubtful; see the notes after them.", "values": {"slope_at_300_K_meV_per_K": -0.11, "zero_point_shift_meV": -304, "shift_at_300_K_meV": -286, "change_from_0_to_300_K_meV": 18, "band_gap_at_300_K_in_r²SCAN_eV": 2.23, "by_vibrations_at_a_fixed_lattice": {"slope_at_300_K_meV_per_K": -0.21, "zero_point_shift_meV": -320, "shift_at_300_K_meV": -325}, "by_thermal_expansion": {"slope_at_300_K_meV_per_K": 0.11, "zero_point_shift_meV": 16, "shift_at_300_K_meV": 39}, "valence_edge_at_a_fixed_lattice": {"at": "the zone-boundary point k = (0, 1, 0)", "slope_at_300_K_meV_per_K": 0.27, "zero_point_shift_meV": 209, "shift_at_300_K_meV": 248}, "conduction_edge_at_a_fixed_lattice": {"at": "the zone-boundary point k = (0, 1, 0)", "slope_at_300_K_meV_per_K": 0.05, "zero_point_shift_meV": -111, "shift_at_300_K_meV": -77}, "frohlich_coupling": {"hole": 5.1, "electron": 2.9}, "frohlich_binding_meV": {"hole": 256, "electron": 147}, "frohlich_mass_m_e": {"hole": 1.7, "electron": 0.54}, "mean_electronic_permittivity": 3.8, "mean_static_permittivity": 50.6, "mean_polar_phonon_meV": 50, "mean_phonon_meV": 21, "rms_displacement_along_one_axis_pm": {"O": {"0 K": 7.1, "300 K": 11.3}, "Sr": {"0 K": 4.2, "300 K": 9.2}, "Ba": {"0 K": 3.9, "300 K": 9.6}}, "volume_change_in_a_learned_potential_percent": {"0 K": 0.47, "300 K": 1.36}, "axes_change_at_300_K_in_a_learned_potential_percent": {"a": 0.38, "b": 0.44, "c": 0.52}}, "structure": {"cell": {"a": 6.717, "b": 11.636, "c": 6.706, "beta": 109.49}, "sites": [["Ba", "2a", 0, 0, 0], ["Ba", "4g", 0, 0.3355, 0], ["Ba", "4h", 0, 0.1672, 0.5], ["Sr", "2d", 0, 0.5, 0.5], ["O", "4i", 0.2611, 0, 0.7452], ["O", "8j", 0.2415, 0.3398, 0.7439]], "relaxed_in": "r²SCAN", "starting_structure": "a calculated one from the Alexandria database"}, "ground_state": {"method": "r²SCAN", "program": "our DFT code", "energy_above_hull_meV_per_atom": 13, "band_gap_eV": 2.52, "magnetic_order": "none"}, "notes_on_the_results": {"notes": ["A second learned potential, PET-MAD, gives its own expansion, likewise of a structure that it relaxed, which moves the gap by +13 meV at 0 K and +29 meV at 300 K, with a slope of +0.078 meV/K.", "Halving that mesh moves the shifts at 0 and 300 K by 35 and 27 meV, and the slope by 0.05 meV/K.", "Another valley lies close to the conduction edge, and may shift differently.", "In VASP's runs for the vibrations, the gap between the wave vectors of the ground state's edges is 2.52 eV before any shift."]}, "run_times": {"this_property": ["Our DFT code, r²SCAN single point, 8 runs (12 atoms): from 10 s (4×4×4 k-mesh) to 19 s (180 k-points) on 4 vCPUs (AMD EPYC), summing to 2.2 min.", "Our DFT code, r²SCAN DFPT permittivity and Born charges with their ground state (12 atoms, 4×4×4 k-mesh, further k-points of its own for the field's response): 17 s on 16 vCPUs (AMD EPYC).", "The learned potential PET-OMAD, relaxation, and quasi-harmonic phonons in supercells (12-atom unit cell): 2.1 min on 4 vCPUs (AMD EPYC).", "Our DFT code, r²SCAN single point with band energies, 7 runs (12 atoms, 36 k-points): from 13 s to 15 s (both of those: bands at 44 k-points) on 4 vCPUs (AMD EPYC), summing to 98 s.", "The learned potential PET-MAD, relaxation, and quasi-harmonic phonons in supercells (12-atom unit cell): 2.8 min on 4 vCPUs (AMD EPYC).", "Our DFT code, r²SCAN single point with band energies, 3 runs (12 atoms, 36 k-points): from 11 s to 12 s (both of those: bands at 8 k-points) on 4 vCPUs (AMD EPYC), summing to 35 s."]}}